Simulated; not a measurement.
{"formula": "Cs2NiTe2", "space_group": "Immm", "property": "band gap", "method": {"name": "HSE06, without phonons or spin–orbit coupling, but for the values that name the coupling", "program": "dft", "known_error": "In our tests on eight compounds of Cr, Fe, Co or Ni without moments, HSE06's gap was always wider than the measured one, by 0.5 to 2.3 eV, about as much as it lay above plain r²SCAN's."}, "notes": ["HSE06's band edges were sought on its k-mesh, at points where the ground state's bands lie at or near their edges, and where its own levels pointed to a narrower gap. So a place that symmetry doesn't fix is usually taken from those bands, and is only rough.", "The change that spin–orbit coupling makes to the gap is from HSE06 made self-consistent with it.", "Coordinates of k are in the reciprocal axes of the conventional cell."], "values": {"band_gap_eV": 1.6, "gap_type": "indirect", "valence_top_at": "Γ", "conduction_bottom_at": "near k = (0.27, 0.52, 0)", "least_direct_gap_eV": 2.39, "least_direct_gap_at": "zone-boundary point k = (0.5, 0.5, 0.5)", "band_gap_with_spin_orbit_eV": 1.48, "least_direct_gap_with_spin_orbit_eV": 2.35}, "structure": {"cell": {"a": 3.883, "b": 8.309, "c": 11.204}, "sites": [["Cs", "4i", 0, 0, 0.3053], ["Ni", "2b", 0, 0.5, 0.5], ["Te", "4g", 0, 0.1983, 0]], "relaxed_in": "r²SCAN+rVV10", "starting_structure": "a calculated one from the Alexandria database"}, "ground_state": {"method": "r²SCAN+rVV10", "program": "dft", "energy_above_hull_meV_per_atom": 59, "band_gap_eV": 0.75, "band_gap_with_spin_orbit_eV": 0.74, "magnetic_order": "none"}, "run_times": {"this_property": ["HSE06 single point with band energies, 3 runs (5 atoms): from 15 s (24 k-points, bands at 2 k-points) to 43 s (128 k-points, bands at 4 k-points) on 16 vCPUs (Intel Xeon), summing to 79 s.", "HSE06+SOC single point with band energies (5 atoms, 24 k-points, bands at 2 k-points): 88 s on 16 vCPUs (Intel Xeon).", "Together these used 45 vCPU-minutes."]}}